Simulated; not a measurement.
{"formula": "La6As5F", "space_group": "C2/m", "property": "orbital make-up of the electronic states", "method": {"name": "r²SCAN+rVV10, with Löwdin's projections of the states", "program": "our DFT code", "known_error": "In our tests on 61 crystals, our DFT code and VASP agreed within 0.05 eV on a centre and 1 point on a share nine times in ten, but another choice of orbitals often changes a share by 10 to 60% of itself, and typically moves a centre by 0.1 eV, or by 0.3 for an early metal's d and 0.7 for a metal's p."}, "notes": ["Our DFT code projects the states on free atoms' orbitals, made orthogonal by Löwdin's method, and our own script averages over energy, so counts and shares are approximate.", "A shell's centre is the mean energy of the middle 80% of its filled states, over all its element's atoms, and its marks are the means around their 10% and 90% points. Its count includes its share of the bonds, so a formally empty shell has one too.", "What a shell has below the lowest energy that is counted, as in the 2s bands of N, O and F, is left out, so its count can be short.", "Energies are from the Fermi level, and states are counted down to −12 eV, or −17 for As 4s. A shell may have gaps between its marks, so its centre is a mean and needn't be a level. Weight in a distant band can pull a mark far out, and the centre too.", "Densities of states are of both spins, and are converged to about 5%, except beside narrow peaks and in dips. Those at the Fermi level are averaged over about 0.1 eV, so beside a steep edge they take in its tail.", "The rest of the states lies in shells that aren't named, such as most elements' outer s, or in no orbital, as between the atoms. Most metals' empty p shells aren't projected on, so their neighbours' counts and shares take in part of that weight.", "The d shell of La is wide enough to take in part of the neighbours' states, so its weight in the filled states and at the Fermi level can be too high.", "The f shell of La is empty in the free atom, so its count is mixed in from other states, and its weight in the filled states and at the Fermi level depends much on the projection."], "values": {"filled_shells": {"La 5d": {"electrons_per_atom": 1.9, "centre_eV": -2.8, "lower_mark_eV": -8.4, "upper_mark_eV": -0.7}, "La 4f": {"electrons_per_atom": 0.2, "centre_eV": -2.1, "lower_mark_eV": -5.4, "upper_mark_eV": -0.6}, "As 4s": {"electrons_per_atom": 1.5, "centre_eV": -10.44, "lower_mark_eV": -10.8, "upper_mark_eV": -10.1}, "As 4p": {"electrons_per_atom": 3.7, "centre_eV": -2.53, "lower_mark_eV": -3.5, "upper_mark_eV": -1.8}, "F 2p": {"electrons_per_atom": 5.6, "centre_eV": -6.78, "lower_mark_eV": -6.8, "upper_mark_eV": -6.7}}, "states_at_the_fermi_level_per_eV_per_atom": 0.32, "mean_states_per_eV_per_atom_in_ranges_from_the_fermi_level": {"−1.5 to 0 eV": 0.12, "−0.3 to 0 eV": 0.27, "0 to 0.3 eV": 0.4, "0 to 1.5 eV": 0.68}, "shares_at_the_fermi_level_percent": {"La 5d": 77, "La 4f": 10, "As 4p": 8, "F 2p": 1, "the rest": 4}, "states_at_the_fermi_level_per_eV_per_atom_of_its_element": {"La 5d": 0.49, "La 4f": 0.067, "As 4s": 0.001, "As 4p": 0.064, "F 2p": 0.024}}, "structure": {"cell": {"a": 7.43, "b": 12.86, "c": 7.43, "beta": 109.55}, "sites": [["La", "4i", 0.2494, 0, 0.7524], ["La", "8j", 0.2503, 0.1666, 0.2507], ["As", "2a", 0, 0, 0], ["As", "4g", 0, 0.3315, 0], ["As", "4h", 0, 0.1665, 0.5], ["F", "2d", 0, 0.5, 0.5]], "relaxed_in": "r²SCAN+rVV10", "starting_structure": "a calculated one from the Alexandria database"}, "ground_state": {"method": "r²SCAN+rVV10", "program": "our DFT code", "energy_above_hull_meV_per_atom": 41, "magnetic_order": "none"}, "notes_on_the_results": {"notes": ["Within 1.5 eV of the Fermi level the density of states, per eV and atom and averaged over about 0.1 eV, is highest (1.37) at the upper end of that range. Unaveraged, it is under 0.002, as in a gap or a very light band, from about −1.34 to −1.04 eV."]}, "run_times": {"this_property": ["Our DFT code, r²SCAN+rVV10 single point with density of states (12 atoms, 180 k-points, 1,210-point k-mesh for the density of states): 73 s on 16 vCPUs (AMD EPYC)."]}}